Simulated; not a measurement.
{"material": "amorphous SiO₂/largely crystalline HfO₂ with an oxide layer of 50% Ac and 50% Ge", "family": "dipole layers between amorphous silica and largely crystalline hafnia", "design": {"dopant": "Ge", "codopant": "Ac", "share": 50}, "added_cations_1e14_per_cm2": {"Ac": 3.63, "Ge": 3.63}, "method": "Learned potentials made this structure. NEP89 quenched the two films, and PET-MAD relaxed them, and then, with every mass set to 25 u, melted the middle of the stack at 5000 K, held it at 3200 K for 4.5 ps, cooled it to 1400 K in 9 ps and then to 100 K, and relaxed it. r²SCAN at 500 eV (PAW, Γ point, dipole correction) then relaxed it for up to 12 steps, towards 0.12 eV/Å. Atoms tagged 0 stayed where the potentials put them, and those tagged 2 moved as one body. The undoped stacks' and crystalline oxides' values were calculated beforehand in the DFT code, with the same PAW files. A threshold shift is the vacuum step of a blank, which is the same stack with a layer of HfO₂, less this stack's.", "check_against_measurements": "This method missed its check: for six elements, differences between mean shifts were 0.32 V off, where 0.25 was allowed and predicting no change gives 0.44. That supports a large change's direction, and not its size. The other quantities are unchecked. No measured shift was compared for Ac. No measured shift was compared for Ge.", "limits": "There is no silicon channel, gate metal or fixed charge, and the layer was put at the interface by hand. The potentials have no explicit long-range electrostatics. PET-MAD's energies favour large dipoles more than r²SCAN's do, so it probably exaggerates differences between layers. The slab's free faces can set its gap. The melt's height is fixed by an assumed volume for each oxide, which the added thickness mostly repeats.", "note": "This is one small glass. Its step scatters from glass to glass by 0.6 to 1.2 V, depending on the layer, so only the mean of many is a prediction. A state's shares are as the DFT code divides it among the atoms, and another division would give other shares.", "zero_of_the_shifts": "The blank only adds HfO₂ to HfO₂, which should shift nothing, yet its vacuum step lies 0.26 ± 0.05 V from that of the stack with no layer, for an unknown cause. So the zero of these shifts is unsure by about that much, and those from the blank were mostly more negative than the measured ones.", "threshold_shift_of_all_cells_V": {"mean": -0.442, "standard_error": 0.082, "cells": 124, "mean_from_the_stack_with_no_layer": -0.177}, "r2SCAN": {"vacuum_step_hafnia_less_silica_eV": -1.409, "slab_gap_eV": 4.31, "highest_filled_state_shares": {"Si": 0.0, "O": 0.95, "Hf": 0.03, "Ac": 0.01, "Ge": 0.0}, "lowest_empty_state_shares": {"Si": 0.01, "O": 0.6, "Hf": 0.24, "Ac": 0.05, "Ge": 0.09}, "threshold_shift_V": -0.134, "largest_force_left_eV_per_angstrom": 0.101, "dopants": {"Ac": {"effective_coordination_number": 5.54, "oxygen_bond_angstrom": 2.542, "share_of_its_oxygens_on_Si": 0.25, "share_of_its_oxygens_on_Hf": 0.6}, "Ge": {"effective_coordination_number": 3.97, "oxygen_bond_angstrom": 1.759, "share_of_its_oxygens_on_Si": 0.12, "share_of_its_oxygens_on_Hf": 0.69}}, "Si_O_Si_bridges": 45, "oxygens_on_one_Si": 6, "O_O_bonds": 0}, "structure_from_the_learned_potentials": {"cell_angstrom": [10.5, 10.5, 30.0], "elements": "Si O Si Si Si O O O O Si O O Si O O O O O Si O O Si O O Si Si O Si O Si O O O O Si O O Si O Si O O O Si Si O Si Si Si O Si O O O Si O O O O O O O O Si O O O O O Si O O Hf O Hf O O O O O O Hf O O O Hf Hf O Hf O O Hf Hf Hf O O Hf O Hf O O Hf Hf Hf O Hf O O O Hf O O Hf Hf Hf O O O O O O Hf O O Hf O O O O O O O O O O Hf O O Hf Hf O O O O Ac O O O Ge O O O Ge O Ge O O O O Ge O O O Ac Ac Ac", "tags": "0000100111000100000111001101100111011011100001101100001110011011110010002212121222122121222221112111211221222211221221211221112222211111121111111111111111111111111111", "positions_angstrom": [[8.664, 9.329, 6.462], [10.185, 8.838, 6.401], [7.684, 6.596, 6.315], [7.259, 2.282, 8.741], [8.933, 8.375, 11.412], [2.057, 10.131, 6.383], [5.978, 1.662, 7.948], [0.543, 6.071, 12.789], [4.372, 7.595, 12.145], [2.837, 2.385, 9.299], [9.453, 3.037, 5.469], [3.985, 9.291, 7.859], [4.941, 5.082, 6.489], [9.934, 1.901, 11.315], [10.035, 4.465, 7.718], [1.264, 8.725, 8.447], [8.048, 9.364, 7.982], [1.68, 3.224, 8.515], [7.469, 8.053, 8.782], [3.563, 10.279, 12.564], [3.56, 7.33, 9.716], [2.377, 0.461, 11.678], [6.226, 5.941, 5.972], [8.746, 0.332, 5.852], [5.282, 4.413, 9.431], [3.946, 6.456, 11.039], [8.416, 2.32, 7.626], [9.123, 0.702, 10.586], [4.15, 3.266, 9.56], [5.539, 1.998, 6.402], [4.389, 0.881, 6.131], [9.883, 2.036, 13.923], [10.331, 8.128, 10.606], [7.788, 1.329, 9.944], [3.386, 0.126, 7.173], [2.526, 1.793, 10.792], [0.564, 4.952, 10.201], [2.026, 5.938, 6.336], [10.145, 0.046, 9.496], [4.725, 9.211, 11.991], [6.751, 3.704, 9.357], [6.88, 1.986, 5.479], [7.811, 8.13, 5.714], [4.512, 8.522, 9.16], [0.859, 4.606, 8.632], [2.658, 8.205, 14.703], [0.308, 2.198, 12.626], [1.22, 8.806, 6.826], [1.181, 5.085, 11.721], [5.185, 5.454, 10.674], [9.922, 4.499, 6.089], [8.8, 5.603, 5.693], [1.813, 5.718, 7.937], [5.887, 7.891, 8.641], [8.847, 1.761, 15.116], [1.059, 3.6, 12.457], [4.613, 2.128, 14.864], [4.932, 5.23, 8.092], [3.539, 5.602, 5.87], [1.796, 9.765, 10.797], [1.421, 0.992, 12.92], [0.9, 5.006, 5.572], [4.774, 9.549, 10.399], [0.629, 9.276, 9.794], [7.775, 8.023, 10.34], [8.829, 10.02, 11.674], [4.967, 3.49, 6.178], [1.839, 7.519, 6.083], [8.42, 3.266, 15.524], [8.409, 1.913, 6.055], [7.998, 6.759, 7.93], [3.024, 1.074, 8.416], [6.166, 5.287, 23.006], [7.278, 3.537, 22.715], [4.456, 10.474, 20.409], [9.999, 0.035, 22.518], [0.547, 1.792, 20.821], [7.608, 1.788, 24.529], [9.502, 0.878, 16.275], [4.799, 1.785, 24.481], [9.998, 3.53, 22.513], [3.502, 0.034, 24.104], [9.303, 5.634, 16.762], [2.029, 0.034, 22.712], [7.279, 0.039, 22.716], [1.909, 8.868, 18.808], [0.914, 1.784, 22.994], [5.864, 5.251, 20.917], [0.916, 8.784, 22.997], [2.357, 8.785, 24.527], [2.357, 1.787, 24.52], [8.754, 3.534, 24.102], [0.916, 5.283, 22.995], [9.727, 3.301, 20.181], [9.661, 7.97, 18.338], [6.023, 7.297, 18.676], [6.167, 8.789, 23.004], [3.417, 5.614, 20.568], [9.917, 7.241, 20.325], [5.445, 3.391, 18.838], [4.75, 0.037, 22.521], [4.998, 7.099, 20.468], [1.907, 1.87, 18.922], [8.753, 0.037, 24.104], [7.61, 5.286, 24.531], [5.587, 8.928, 17.516], [10.051, 1.785, 24.474], [4.8, 5.286, 24.48], [2.028, 7.034, 22.713], [6.163, 1.788, 23.004], [1.245, 9.183, 16.829], [3.599, 8.307, 17.388], [3.502, 7.034, 24.105], [3.5, 3.534, 24.104], [9.767, 10.446, 20.484], [9.996, 7.033, 22.514], [4.8, 8.784, 24.477], [2.967, 0.058, 18.907], [2.357, 5.284, 24.526], [7.558, 8.732, 17.02], [5.847, 1.765, 20.823], [8.756, 7.035, 24.105], [7.61, 8.791, 24.531], [8.514, 1.523, 20.134], [4.433, 3.692, 20.488], [3.34, 1.92, 20.428], [4.749, 7.035, 22.52], [10.052, 5.283, 24.47], [4.749, 3.535, 22.522], [2.029, 3.536, 22.709], [10.052, 8.78, 24.473], [8.715, 8.794, 20.602], [0.828, 8.843, 20.722], [5.832, 8.88, 20.969], [6.813, 5.213, 17.039], [9.784, 9.506, 16.992], [0.57, 5.116, 20.763], [7.278, 7.038, 22.721], [6.789, 1.9, 18.998], [7.93, 6.782, 17.975], [9.64, 8.55, 15.274], [0.386, 3.236, 18.695], [8.599, 5.911, 19.631], [5.768, 0.036, 18.782], [2.699, 0.179, 15.319], [5.223, 10.166, 15.831], [3.544, 8.494, 20.068], [2.752, 5.495, 11.531], [3.666, 7.347, 15.842], [6.433, 1.992, 16.945], [2.961, 5.756, 16.001], [8.285, 3.328, 18.505], [8.252, 4.207, 16.965], [1.354, 6.786, 18.906], [5.961, 1.225, 15.457], [5.409, 7.483, 15.748], [2.627, 1.958, 17.009], [0.318, 0.046, 18.741], [6.0, 9.56, 12.827], [1.951, 5.338, 19.638], [8.688, 7.601, 12.762], [7.492, 0.937, 14.585], [2.798, 3.95, 18.898], [7.291, 8.525, 14.376], [0.577, 6.704, 14.969], [4.32, 3.796, 16.727]]}, "structure_after_r2SCAN": {"cell_angstrom": [10.5, 10.5, 30.0], "elements": "Si O Si Si Si O O O O Si O O Si O O O O O Si O O Si O O Si Si O Si O Si O O O O Si O O Si O Si O O O Si Si O Si Si Si O Si O O O Si O O O O O O O O Si O O O O O Si O O Hf O Hf O O O O O O Hf O O O Hf Hf O Hf O O Hf Hf Hf O O Hf O Hf O O Hf Hf Hf O Hf O O O Hf O O Hf Hf Hf O O O O O O Hf O O Hf O O O O O O O O O O Hf O O Hf Hf O O O O Ac O O O Ge O O O Ge O Ge O O O O Ge O O O Ac Ac Ac", "tags": "0000100111000100000111001101100111011011100001101100001110011011110010002212121222122121222221112111211221222211221221211221112222211111121111111111111111111111111111", "positions_angstrom": [[8.664, 9.329, 6.462], [10.185, 8.838, 6.401], [7.684, 6.596, 6.315], [7.259, 2.282, 8.741], [8.935, 8.401, 11.44], [2.057, 10.131, 6.383], [5.978, 1.662, 7.948], [0.568, 6.16, 12.719], [4.329, 7.685, 12.121], [2.84, 2.394, 9.291], [9.453, 3.037, 5.469], [3.985, 9.291, 7.859], [4.941, 5.082, 6.489], [9.824, 1.959, 11.416], [10.035, 4.465, 7.718], [1.264, 8.725, 8.447], [8.048, 9.364, 7.982], [1.68, 3.224, 8.515], [7.469, 8.053, 8.782], [3.594, 10.425, 12.5], [3.559, 7.329, 9.696], [2.342, 0.517, 11.672], [6.226, 5.941, 5.972], [8.746, 0.332, 5.852], [5.282, 4.427, 9.441], [3.954, 6.497, 11.041], [8.416, 2.32, 7.626], [9.111, 0.74, 10.619], [4.154, 3.273, 9.566], [5.539, 1.998, 6.402], [4.389, 0.881, 6.131], [10.008, 2.267, 14.066], [10.327, 8.171, 10.615], [7.78, 1.334, 9.939], [3.386, 0.126, 7.173], [2.469, 1.833, 10.768], [0.569, 4.978, 10.184], [2.026, 5.938, 6.336], [10.17, 0.109, 9.542], [4.692, 9.305, 11.937], [6.748, 3.708, 9.349], [6.88, 1.986, 5.479], [7.811, 8.13, 5.714], [4.512, 8.522, 9.16], [0.859, 4.606, 8.632], [2.576, 8.851, 14.644], [0.285, 2.3, 12.655], [1.22, 8.806, 6.826], [1.197, 5.138, 11.699], [5.198, 5.486, 10.677], [9.922, 4.499, 6.089], [8.8, 5.603, 5.693], [1.813, 5.718, 7.937], [5.887, 7.891, 8.641], [8.783, 2.343, 15.12], [1.086, 3.657, 12.415], [4.528, 2.754, 14.76], [4.932, 5.23, 8.092], [3.539, 5.602, 5.87], [1.798, 9.782, 10.815], [1.371, 1.062, 12.896], [0.9, 5.006, 5.572], [4.731, 9.595, 10.34], [0.633, 9.306, 9.8], [7.798, 8.001, 10.347], [8.799, 10.046, 11.673], [4.967, 3.49, 6.178], [1.839, 7.519, 6.083], [8.556, 3.935, 15.36], [8.409, 1.913, 6.055], [7.998, 6.759, 7.93], [3.024, 1.074, 8.416], [6.135, 6.088, 22.934], [7.247, 4.338, 22.643], [4.464, 11.271, 20.32], [9.968, 0.835, 22.446], [0.505, 2.604, 20.747], [7.578, 2.588, 24.457], [9.138, 1.529, 16.451], [4.769, 2.585, 24.409], [9.967, 4.33, 22.441], [3.471, 0.835, 24.032], [9.259, 6.349, 16.631], [1.999, 0.834, 22.64], [7.249, 0.84, 22.644], [1.888, 9.668, 18.761], [0.884, 2.585, 22.922], [5.858, 6.031, 20.851], [0.885, 9.585, 22.925], [2.327, 9.586, 24.455], [2.326, 2.588, 24.448], [8.723, 4.335, 24.03], [0.885, 6.084, 22.924], [9.658, 4.149, 20.044], [9.598, 8.625, 18.27], [6.014, 7.99, 18.628], [6.136, 9.589, 22.932], [3.424, 6.412, 20.493], [9.911, 8.019, 20.245], [5.415, 4.145, 18.732], [4.719, 0.838, 22.449], [4.986, 7.889, 20.403], [1.873, 2.657, 18.891], [8.722, 0.837, 24.032], [7.58, 6.086, 24.459], [5.582, 9.622, 17.433], [10.021, 2.586, 24.402], [4.77, 6.086, 24.408], [1.997, 7.835, 22.641], [6.133, 2.588, 22.933], [1.206, 9.97, 16.808], [3.563, 9.112, 17.302], [3.472, 7.834, 24.033], [3.469, 4.335, 24.032], [9.72, 11.269, 20.415], [9.966, 7.834, 22.442], [4.769, 9.585, 24.405], [2.934, 0.85, 18.892], [2.326, 6.085, 24.454], [7.541, 9.312, 16.951], [5.845, 2.546, 20.728], [8.725, 7.835, 24.033], [7.579, 9.591, 24.459], [8.48, 2.338, 20.031], [4.428, 4.47, 20.398], [3.331, 2.704, 20.393], [4.718, 7.835, 22.449], [10.021, 6.083, 24.398], [4.718, 4.335, 22.45], [1.998, 4.337, 22.637], [10.021, 9.58, 24.401], [8.706, 9.582, 20.489], [0.803, 9.624, 20.684], [5.829, 9.672, 20.9], [6.783, 5.896, 16.874], [9.724, 10.161, 16.939], [0.589, 5.902, 20.714], [7.247, 7.839, 22.649], [6.757, 2.664, 18.857], [7.9, 7.406, 17.936], [9.656, 9.327, 15.176], [0.348, 4.041, 18.604], [8.665, 6.548, 19.602], [5.746, 0.788, 18.662], [2.696, 0.812, 15.327], [5.302, 10.825, 15.741], [3.563, 9.279, 19.973], [2.777, 5.516, 11.515], [3.578, 8.045, 15.813], [6.394, 2.777, 16.792], [2.856, 6.476, 16.013], [8.248, 4.08, 18.34], [8.227, 4.899, 16.767], [1.352, 7.592, 18.886], [5.921, 1.924, 15.344], [5.328, 8.15, 15.721], [2.568, 2.692, 16.992], [0.278, 0.782, 18.705], [6.036, 9.693, 12.628], [1.95, 6.128, 19.581], [8.794, 7.75, 12.88], [7.432, 1.661, 14.44], [2.772, 4.713, 18.876], [7.321, 9.047, 14.356], [0.467, 7.326, 14.708], [4.246, 4.511, 16.594]]}, "run_times": ["melt and quench of 2 cells with the learned potential PET-MAD, 64 runs (166 atoms): 2,563 to 6,130 s each on 4 vCPUs (AMD EPYC, Intel Xeon).", "r²SCAN relaxation, 128 runs (166 atoms): 280 to 3,673 s each on 16 vCPUs (AMD EPYC, Intel Xeon).", "HSE06 single point, 4 runs (166 atoms): 729 to 1,142 s each on 16 vCPUs (AMD EPYC)."]}